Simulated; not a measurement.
{"formula": "Ag3AuO2", "space_group": "R-3m", "property": "lattice thermal conductivity", "of": {"temperature_K": 300}, "method": {"name": "the phonons' Boltzmann equation with three-phonon, four-phonon and isotope scattering, and wave-like tunnelling between branches, on forces from r²SCAN", "program": "The DFT code, phono3py 4.13 and FourPhonon 1.3, with our own scripts for the force constants", "known_error": "In our tests near 300 K, some in PBEsol, crystals that were too anharmonic for this method or had imaginary modes came out at 0.3 to 4 times the measured value."}, "notes": ["Ag and Au are ordered here on sites with like surroundings, over which a real sample may mix them at random. The conductivity is the ordered model's. Scattering by disorder is left out, so the disordered alloy's may be several times lower, above all where it mixes unlike masses.", "Wavevectors q are in the reciprocal axes of the conventional cell.", "The values leave out spin–orbit coupling.", "The remaining notes are on the crystal's structure and ground state.", "r²SCAN puts Cu's and Ag's filled d levels too high, so such a compound's gap is typically 0.8 to 1.5 eV too narrow, and can close."], "caution": "Some of these results are doubtful; see the notes after them.", "values": {"conductivity_W_per_m_K": null}, "structure": {"cell": {"a": 7.059, "c": 7.408}, "sites": [["Ag", "9d", 0.5, 0, 0.5], ["Au", "3b", 0, 0, 0.5], ["O", "6c", 0, 0, 0.2296]], "relaxed_in": "r²SCAN", "starting_structure": "a calculated one, made by putting other elements into a structure from the Materials Project or the Crystallography Open Database and relaxing it with the learned potential PET-OMat"}, "ground_state": {"method": "r²SCAN", "program": "dft", "energy_above_hull_meV_per_atom": 21, "magnetic_order": "none"}, "notes_on_the_results": {"notes": ["The conductivity isn't settled, since at 300 K the calculated widths of its phonons are on average 16.4% of their frequencies, counting none as over 100%, and we trust this perturbation theory only up to 8%. Without four-phonon scattering, whose calculated rates are unsure once they are so high, the mean width would be 8.3%. The fitted force constants give no imaginary phonon.", "The solution itself came to 1.58 W/(m K), as a mean over directions. That and the figures below may be far off, and count as no values. In our tests, crystals that were too anharmonic mostly came out at 0.4 to 0.9 times their measured conductivities, but CuI at 4 times. The force constants were fitted to the forces in 124 randomly displaced supercells, with Born charges found by perturbation theory with r²SCAN.", "By direction, the solution came to 1.95 W/(m K) in the plane of a and b, and 0.84 along c.", "The heat capacity is 2.02 MJ/(m³ K). In displacements as large as classical thermal motion's, the cubic forces are 22% of the harmonic ones. The strongest bonds set that figure, which says little of a loosely held atom. Over all the modes, most of which carry little heat, the phonons' widths are on average 16.4% of their frequencies, and would be 8.3% without four-phonon scattering. Four-phonon collisions make 36% of the scattering of those that carry the heat.", "Half of the heat is carried by phonons below 144 cm⁻¹, and nine tenths below 216, in a spectrum that reaches 589 and whose widest gap runs from 241 to 407. Half is carried by free paths of over 4.9 nm, in modes that hold 5.9% of the heat capacity. Half is carried by phonons that are faster than 2.4 km/s, and half by those that live longer than 1.9 ps. These medians follow whichever modes still carry the heat, so more scattering can raise them. Those figures are of the mean over directions. In the worst one, half of the heat is carried by modes that hold 3.9% of the heat capacity, and the carriers' velocities have a median component that way of 1.1 km/s, and their lifetimes a median of 1.8 ps. In the best, those are 3.0%, 2.1 km/s and 1.9 ps.", "By frequency, in steps of 25 cm⁻¹ from zero, the shares of the heat are 7, 3, 3, 9, 14, 18, 7, 16, 17 and 2%, with 4% above 250. By branch, counted from the lowest at each wavevector, the first 6 carry 2, 3, 4, 1, 1 and 0%, and the other 12 together 89%.", "These are the 8 modes with the largest shares of the heat on this mesh of 2,187 wavevectors, each with its number of equivalent wavevectors, its frequency, speed and lifetime, and their joint share: branch 3 at q = (1/9, 0, 0), ×6, 20 cm⁻¹, 3.2 km/s, 6.9 ps, 1.1%; branch 3 at q = (1/9, 0, 1/9), ×6, 24 cm⁻¹, 2.9 km/s, 4.3 ps, 0.5%; branch 3 at q = (0, 1/9, 1/9), ×6, 25 cm⁻¹, 3.0 km/s, 3.5 ps, 0.4%; branch 11 at q = (1/3, 1/9, 5/9), ×12, 144 cm⁻¹, 3.2 km/s, 2.0 ps, 0.4%; branch 11 at q = (1/3, 2/9, 5/9), ×12, 157 cm⁻¹, 3.3 km/s, 1.9 ps, 0.4%; branch 12 at q = (2/9, 2/3, 2/9), ×12, 212 cm⁻¹, 2.8 km/s, 2.8 ps, 0.4%; branch 11 at q = (5/9, 1/3, 1/9), ×12, 144 cm⁻¹, 3.2 km/s, 2.0 ps, 0.4%; branch 11 at q = (1/3, 2/9, 4/9), ×12, 156 cm⁻¹, 3.2 km/s, 2.0 ps, 0.4%. The modes nearest Γ also stand for the longer waves that the mesh misses, so their shares, and those of the lowest frequencies, depend on the mesh. The four-phonon rates are sampled at random, so the lifetime and share of a mode that is scattered mostly that way can be far off.", "It would be 56% higher without four-phonon scattering, the same with one isotope of each element, and 4% lower by relaxation times, which treat every collision as resisting the flow. Tunnelling between modes gives 17% of it, or 0.27 W/(m K), which is left out of the shares of the heat above. In grains of 100 nm, whose walls scatter every phonon, it is 1.52 W/(m K), or 96% as much. That includes 0.27 W/(m K) of tunnelling, which was calculated again with the walls' scattering added to the modes' widths. Of the heat in those grains, tunnelling aside, half is carried below 144 cm⁻¹ and nine tenths below 216, and the lowest three branches carry 9%. With tunnelling, the conductivity within such a grain is 1.87 W/(m K) along a, 1.87 along b and 0.82 along c. Tunnelling isn't calculated again for the mean values without four-phonon scattering and with one isotope of each element, but is held at 0.27 W/(m K).", "By the fitted force constants, the lowest optical mode at Γ is 41 cm⁻¹, moving the atoms mostly perpendicular to c, with 100% of its kinetic energy on Ag; and the lowest mode of the waves that double the cell, at q = (1/2, 0, 1/2), is 16 cm⁻¹, moving the atoms mostly perpendicular to c, with 92% of its kinetic energy on Ag. Under 40 cm⁻¹ the fit can be off by tens of cm⁻¹, and can hide a weak instability. A mode can be low because its atoms are heavy, so these shares needn't show which atom is held most loosely.", "At 300 K its phonons are strongly damped. Heat then also shifts their frequencies, which is left out, and can change the value by a third or more.", "In its harmonic spectrum, by frozen waves, a mode at Γ or on the zone's boundary is too soft, beside the calculation's noise, to be sure of its frequency or that it's real."]}, "run_times": {"this_property": ["Drawing of randomly displaced supercells: 1 s on 4 vCPUs (Intel Xeon).", "r²SCAN single point, 116 runs: from 12 s (18 atoms, 18 k-points) to 42 s (30 atoms, 16 k-points) on 4 vCPUs (AMD EPYC), summing to 49 min.", "r²SCAN single point, 12 runs (30 atoms): from 6 s (18 k-points) to 19 s (36 k-points) on 16 vCPUs (AMD EPYC), summing to 2.4 min.", "r²SCAN DFPT permittivity and Born charges with their ground state (6 atoms, 500 k-points, 10×10×10 k-mesh for the density and further k-points of its own for the field's response): 38 s on 16 vCPUs (AMD EPYC).", "phono3py and FourPhonon, phonon Boltzmann transport with three-phonon scattering and randomly sampled four-phonon processes, after a fit of force constants to given forces (6 atoms, 2,187 three-phonon q-points): 3.5 min on 16 vCPUs (AMD EPYC).", "Together these used 5.0 vCPU-hours."]}}